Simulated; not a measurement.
{"formula": "SrP2TeO8", "space_group": "P2_1/c", "property": "effective masses", "method": {"name": "r²SCAN without spin–orbit coupling or phonons, as the bare bands' conductivity masses, averaged over each edge's carriers at 300 K", "program": "The DFT code and BoltzTraP2 26.3.1"}, "notes": ["A carrier's mass is the harmonic mean over directions.", "The distance to the next band is the least at one k-point, among the states within 0.1 eV of the edge.", "Spin–orbit coupling on its heavy atoms can change the masses markedly.", "Coordinates of k are in the reciprocal axes of the conventional cell.", "The remaining notes are on the crystal's structure and ground state.", "The gap in r²SCAN is typically 20 to 30% too narrow, by our tests.", "With spin–orbit coupling a gap in r²SCAN is usually too narrow, so it needn't be nearer the real one than the gap without."], "caution": "Some of these results are doubtful; see the notes after them.", "structure": {"cell": {"a": 10.566, "b": 7.234, "c": 8.355, "beta": 95.41}, "sites": [["Sr", "4e", 0.0906, 0.1614, 0.3151], ["P", "4e", 0.1493, 0.6643, 0.4636], ["P", "4e", 0.3499, 0.1163, 0.5677], ["Te", "4e", 0.3752, 0.677, 0.7524], ["O", "4e", 0.0657, 0.6661, 0.9436], ["O", "4e", 0.0932, 0.5032, 0.3681], ["O", "4e", 0.182, 0.6237, 0.6471], ["O", "4e", 0.2291, 0.2118, 0.5975], ["O", "4e", 0.2906, 0.7021, 0.4175], ["O", "4e", 0.3359, 0.0557, 0.387], ["O", "4e", 0.387, 0.5489, 0.1791], ["O", "4e", 0.4691, 0.2536, 0.0898]], "relaxed_in": "r²SCAN", "starting_structure": "a calculated one from the Open Quantum Materials Database"}, "values": {"electron_mass_mₑ": 3.0, "electron_masses_by_direction_mₑ": {"normal to the ab plane": 1.4, "along a": 6.6, "along b": 7.2}, "electron_density_of_states_mass_mₑ": 3.6, "effective_density_of_conduction_states_at_300_K_per_cm3": 1.7e+20, "conduction_bottom_at": "zone-boundary point k = (0.5, 0, 0)", "distance_to_the_next_conduction_band_eV": 0.04, "hole_mass_mₑ": 7.7, "hole_masses_by_direction_mₑ": {"at 23° from c": 6.2, "along b": 8.2, "at 12° from [101]": 9.5}, "hole_density_of_states_mass_mₑ": 8.5, "effective_density_of_valence_states_at_300_K_per_cm3": 6.2e+20, "valence_top_at": "zone-boundary point k = (0.5, 0, 0)", "distance_to_the_next_valence_band_eV": 0.0}, "ground_state": {"method": "r²SCAN", "program": "dft", "energy_above_hull_meV_per_atom": 0, "magnetic_order": "none"}, "notes_on_the_results": {"notes": ["The remaining notes are on the crystal's structure and ground state.", "The ground state's band edges weren't searched for again with spin–orbit coupling, so its gap with that may be too wide."], "on_the_method": {"known_error": "We have no test on bands as narrow as its electrons' and holes', whose masses depend strongly on the functional, and whose real carriers often hop as small polarons."}}, "run_times": {"this_property": ["r²SCAN single point with band energies, 7 runs (48 atoms, 18 k-points): from 15 s (bands at 1 k-point) to 1.7 min (bands at 320 k-points) on 16 vCPUs (AMD EPYC), summing to 7.0 min.", "BoltzTraP2, band interpolation and Boltzmann transport (48 atoms, 16 bands, 469 irreducible k-points): 17 s on 4 vCPUs (AMD EPYC).", "Together these used 1.9 vCPU-hours."]}}